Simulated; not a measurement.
{"material": "amorphous SiO₂/largely crystalline HfO₂ with an oxide layer of 75% B and 25% Pm", "family": "dipole layers between amorphous silica and largely crystalline hafnia", "design": {"dopant": "B", "codopant": "Pm", "share": 25}, "added_cations_1e14_per_cm2": {"B": 5.44, "Pm": 1.81}, "method": "Learned potentials made this structure. NEP89 quenched the two films, and PET-MAD relaxed them, and then, with every mass set to 25 u, melted the middle of the stack at 5000 K, held it at 3200 K for 4.5 ps, cooled it to 1400 K in 9 ps and then to 100 K, and relaxed it. r²SCAN in our DFT code at 500 eV (PAW, Γ point, dipole correction) then relaxed it for up to 12 steps, towards 0.12 eV/Å. Atoms tagged 0 stayed where the potentials put them, and those tagged 2 moved as one body. The undoped stacks' and crystalline oxides' values were calculated beforehand in our DFT code, with the same PAW files. A threshold shift is the vacuum step of a blank, which is the same stack with a layer of HfO₂, less this stack's. The learned potential is poor for open 4f shells, so it melted La in place of Pm, and only the DFT relaxation tells the two apart. There Pm is trivalent, with its 4f electrons held in the core, so their levels are left out of the gap.", "check_against_measurements": "This method missed its check: for six elements, differences between mean shifts were 0.32 V off, where 0.25 was allowed and predicting no change gives 0.44. That supports a large change's direction, and not its size. The other quantities are unchecked. No measured shift was compared for B. No measured shift was compared for Pm.", "limits": "There is no silicon channel, gate metal or fixed charge, and the layer was put at the interface by hand. The potentials have no explicit long-range electrostatics. PET-MAD's energies favour large dipoles more than r²SCAN's do, so it probably exaggerates differences between layers. The slab's free faces can set its gap. The melt's height is fixed by an assumed volume for each oxide, which the added thickness mostly repeats.", "note": "This is one small glass. Its step scatters from glass to glass by 0.6 to 1.2 V, depending on the layer, so only the mean of many is a prediction. A state's shares are as our DFT code divides it among the atoms, and another division would give other shares.", "caution": "Some of these results are doubtful; see the notes after them.", "zero_of_the_shifts": "The blank only adds HfO₂ to HfO₂, which should shift nothing, yet its vacuum step lies 0.26 ± 0.05 V from that of the stack with no layer, for an unknown cause. So the zero of these shifts is unsure by about that much, and those from the blank were mostly more negative than the measured ones.", "threshold_shift_of_all_cells_V": {"mean": -0.311, "standard_error": 0.077, "cells": 128, "mean_from_the_stack_with_no_layer": -0.047}, "r2SCAN": {"vacuum_step_hafnia_less_silica_eV": 0.43, "slab_gap_eV": 3.437, "highest_filled_state_shares": {"O": 0.94, "Si": 0.0, "Hf": 0.05, "Pm": 0.0, "B": 0.0}, "lowest_empty_state_shares": {"O": 0.71, "Si": 0.28, "Hf": 0.0, "Pm": 0.01, "B": 0.0}, "threshold_shift_V": -1.485, "largest_force_left_eV_per_angstrom": 1.643, "dopants": {"B": {"effective_coordination_number": 2.94, "oxygen_bond_angstrom": 1.372, "share_of_its_oxygens_on_Si": 0.0, "share_of_its_oxygens_on_Hf": 0.73}, "Pm": {"effective_coordination_number": 4.02, "oxygen_bond_angstrom": 2.285, "share_of_its_oxygens_on_Si": 0.0, "share_of_its_oxygens_on_Hf": 0.89}}, "Si_O_Si_bridges": 48, "oxygens_on_one_Si": 0, "O_O_bonds": 0}, "structure_from_the_learned_potentials": {"cell_angstrom": [10.5, 10.5, 29.0], "elements": "O Si O O O Si Si Si Si O O Si O O Si O O Si O O O Si O O O O O Si Si Si O O O O O Si O Si O Si O O O Si Si O O O Si Si O O Si O Si O O O O O O Si O O Si O O O O O O Si Hf O O Hf O Hf O Hf O O Hf O Hf O O O O O Hf Hf Hf O O Hf O O O Hf O Hf O Hf O O O O Hf Hf Hf Hf O Hf O O O Hf O O O O O Hf O Hf O O O O Hf O O O O Hf O O O O O Hf O O Pm O O B B O O O B O O B Pm O O O O B O B", "tags": "00010110100001111010110111100011010001011100000110011110100001100101011122221121112222111111222122112222111122111222211221212211111221112122221111111111111111111111", "positions_angstrom": [[9.705, 2.914, 5.307], [5.353, 4.503, 6.718], [2.316, 9.972, 5.832], [6.148, 3.704, 10.61], [0.91, 6.389, 7.647], [9.256, 6.308, 11.831], [5.207, 10.42, 11.675], [0.956, 6.766, 6.048], [1.651, 7.047, 11.678], [6.154, 0.969, 7.913], [7.594, 1.298, 5.745], [10.492, 2.656, 8.457], [0.578, 3.699, 7.362], [7.638, 8.664, 10.267], [4.938, 2.68, 10.901], [1.544, 7.246, 10.063], [2.188, 10.102, 10.223], [9.18, 1.547, 6.083], [5.27, 10.051, 10.103], [6.654, 5.392, 6.338], [1.092, 3.648, 11.695], [2.258, 9.919, 11.841], [1.204, 1.643, 8.835], [0.969, 0.23, 12.441], [1.364, 2.11, 15.631], [5.627, 1.512, 11.848], [9.152, 4.686, 12.023], [7.882, 5.614, 7.344], [3.874, 9.891, 6.368], [2.011, 6.292, 8.833], [0.202, 6.776, 12.333], [6.43, 6.286, 9.992], [5.508, 2.968, 6.201], [2.617, 5.789, 11.963], [10.183, 0.298, 5.734], [0.75, 9.684, 6.297], [4.953, 0.424, 5.665], [7.751, 7.19, 9.601], [9.308, 1.839, 7.682], [2.417, 4.404, 11.15], [10.143, 0.078, 10.173], [3.671, 3.453, 11.497], [0.666, 5.363, 5.225], [6.073, 1.426, 6.347], [3.725, 6.947, 6.53], [9.153, 5.271, 6.499], [5.13, 4.514, 8.339], [2.246, 4.825, 9.564], [10.014, 3.45, 11.394], [10.303, 4.247, 6.04], [4.221, 5.457, 6.073], [9.878, 3.338, 9.785], [0.993, 0.089, 9.242], [8.157, 7.376, 12.469], [6.318, 4.761, 9.421], [3.804, 10.355, 7.932], [9.534, 2.002, 12.019], [2.442, 7.147, 5.594], [4.506, 8.368, 6.293], [0.769, 9.697, 7.93], [0.193, 8.203, 5.831], [7.752, 8.848, 11.884], [8.824, 10.012, 12.325], [7.91, 7.113, 7.994], [4.909, 0.551, 8.882], [2.195, 8.397, 12.315], [7.689, 4.542, 8.565], [4.386, 1.91, 9.589], [3.37, 6.848, 8.127], [3.732, 10.383, 12.311], [9.093, 6.529, 10.23], [10.015, 0.462, 11.737], [0.857, 6.53, 23.336], [0.848, 2.528, 21.768], [0.856, 5.053, 21.953], [4.355, 1.276, 23.349], [9.058, 1.514, 15.58], [4.29, 9.716, 15.678], [2.606, 5.38, 23.769], [0.933, 7.548, 19.628], [5.658, 1.07, 19.675], [5.709, 4.078, 16.25], [6.104, 3.94, 22.242], [6.107, 0.128, 23.775], [0.853, 1.273, 23.348], [7.853, 10.307, 21.954], [7.212, 3.57, 13.888], [4.567, 2.533, 17.562], [6.088, 8.499, 15.4], [9.72, 9.22, 20.085], [6.23, 4.851, 18.275], [4.321, 2.601, 19.52], [7.855, 6.529, 23.339], [4.351, 7.777, 21.761], [0.855, 10.308, 21.947], [7.344, 4.989, 15.179], [2.603, 2.57, 23.723], [7.85, 2.53, 21.763], [6.109, 8.989, 20.122], [7.85, 7.919, 16.052], [6.107, 7.819, 23.716], [7.854, 1.278, 23.347], [4.356, 10.304, 21.96], [2.605, 3.938, 22.247], [2.884, 1.225, 19.644], [5.415, 0.651, 15.011], [0.568, 8.301, 17.837], [0.31, 10.44, 15.784], [6.104, 9.191, 22.244], [9.604, 9.194, 22.233], [4.345, 9.892, 19.524], [1.005, 2.374, 19.561], [8.216, 8.592, 17.893], [4.355, 6.524, 23.344], [2.598, 7.822, 23.714], [9.597, 2.574, 23.725], [7.85, 7.779, 21.754], [7.545, 2.029, 19.717], [9.55, 2.676, 19.983], [9.606, 5.384, 23.767], [4.354, 5.053, 21.953], [8.632, 9.699, 15.326], [9.605, 7.825, 23.704], [9.411, 2.612, 17.342], [4.351, 2.526, 21.764], [2.603, 9.19, 22.239], [8.916, 6.542, 15.15], [2.075, 6.022, 18.955], [7.088, 6.186, 17.021], [2.587, 8.938, 20.11], [7.844, 7.618, 19.676], [9.606, 0.13, 23.764], [6.105, 5.378, 23.767], [9.632, 6.63, 19.595], [4.179, 4.845, 18.702], [9.847, 9.872, 18.24], [2.6, 0.128, 23.768], [7.677, 3.37, 18.198], [7.854, 5.057, 21.951], [0.857, 7.779, 21.75], [6.102, 2.57, 23.718], [9.603, 3.942, 22.248], [0.435, 1.051, 18.218], [4.006, 7.837, 14.793], [7.172, 1.416, 14.043], [4.326, 9.594, 17.638], [1.68, 4.434, 15.456], [4.628, 3.209, 16.376], [1.464, 0.739, 15.574], [9.056, 4.166, 16.156], [3.617, 3.08, 15.466], [6.003, 6.356, 14.443], [2.241, 3.215, 15.516], [0.538, 3.657, 18.036], [2.562, 0.063, 15.282], [9.495, 0.222, 15.513], [0.303, 5.648, 16.607], [6.106, 3.586, 20.103], [6.332, 9.497, 12.416], [8.383, 0.876, 18.277], [2.546, 3.89, 20.023], [2.936, 5.02, 19.197], [6.599, 6.188, 19.628], [5.299, 7.446, 14.814]]}, "structure_after_r2SCAN": {"cell_angstrom": [10.5, 10.5, 29.0], "elements": "O Si O O O Si Si Si Si O O Si O O Si O O Si O O O Si O O O O O Si Si Si O O O O O Si O Si O Si O O O Si Si O O O Si Si O O Si O Si O O O O O O Si O O Si O O O O O O Si Hf O O Hf O Hf O Hf O O Hf O Hf O O O O O Hf Hf Hf O O Hf O O O Hf O Hf O Hf O O O O Hf Hf Hf Hf O Hf O O O Hf O O O O O Hf O Hf O O O O Hf O O O O Hf O O O O O Hf O O Pm O O B B O O O B O O B Pm O O O O B O B", "tags": "00010110100001111010110111100011010001011100000110011110100001100101011122221121112222111111222122112222111122111222211221212211111221112122221111111111111111111111", "positions_angstrom": [[9.705, 2.914, 5.307], [5.353, 4.503, 6.718], [2.316, 9.972, 5.832], [6.159, 3.695, 10.608], [0.91, 6.389, 7.647], [9.242, 6.278, 11.858], [5.229, 10.406, 11.653], [0.956, 6.766, 6.048], [1.645, 7.044, 11.679], [6.154, 0.969, 7.913], [7.594, 1.298, 5.745], [10.492, 2.656, 8.457], [0.578, 3.699, 7.362], [7.668, 8.653, 10.29], [4.96, 2.668, 10.928], [1.536, 7.24, 10.058], [2.195, 10.091, 10.208], [9.18, 1.547, 6.083], [5.298, 10.031, 10.081], [6.654, 5.392, 6.338], [1.096, 3.63, 11.668], [2.276, 9.919, 11.835], [1.204, 1.643, 8.835], [1.01, 0.275, 12.407], [1.119, 1.809, 15.381], [5.664, 1.486, 11.842], [9.15, 4.659, 12.035], [7.882, 5.614, 7.344], [3.874, 9.891, 6.368], [2.011, 6.292, 8.833], [0.192, 6.764, 12.313], [6.422, 6.287, 9.982], [5.508, 2.968, 6.201], [2.611, 5.783, 11.956], [10.183, 0.298, 5.734], [0.75, 9.684, 6.297], [4.953, 0.424, 5.665], [7.754, 7.181, 9.609], [9.308, 1.839, 7.682], [2.424, 4.396, 11.146], [10.138, 0.07, 10.19], [3.686, 3.454, 11.493], [0.666, 5.363, 5.225], [6.073, 1.426, 6.347], [3.725, 6.947, 6.53], [9.153, 5.271, 6.499], [5.13, 4.514, 8.339], [2.255, 4.824, 9.554], [10.013, 3.433, 11.399], [10.303, 4.247, 6.04], [4.221, 5.457, 6.073], [9.872, 3.336, 9.782], [0.987, 0.086, 9.254], [8.16, 7.365, 12.503], [6.317, 4.755, 9.425], [3.804, 10.355, 7.932], [9.522, 1.99, 12.019], [2.442, 7.147, 5.594], [4.506, 8.368, 6.293], [0.769, 9.697, 7.93], [0.193, 8.203, 5.831], [7.781, 8.836, 11.905], [8.854, 9.995, 12.384], [7.91, 7.113, 7.994], [4.909, 0.551, 8.882], [2.173, 8.402, 12.304], [7.689, 4.542, 8.565], [4.399, 1.9, 9.608], [3.37, 6.848, 8.127], [3.759, 10.373, 12.272], [9.071, 6.493, 10.252], [10.034, 0.461, 11.762], [0.374, 5.848, 23.367], [0.366, 1.846, 21.799], [0.374, 4.372, 21.983], [3.872, 0.594, 23.38], [8.876, 0.783, 15.566], [4.314, 9.692, 15.633], [2.124, 4.698, 23.8], [0.449, 6.958, 19.676], [5.156, 0.439, 19.704], [5.443, 3.688, 16.177], [5.622, 3.258, 22.273], [5.624, -0.554, 23.806], [0.37, 0.591, 23.379], [7.37, 9.625, 21.985], [6.997, 3.378, 13.737], [4.419, 2.172, 17.596], [6.171, 8.56, 15.408], [9.267, 8.514, 20.124], [5.774, 4.198, 18.313], [3.857, 1.998, 19.538], [7.373, 5.847, 23.37], [3.869, 7.095, 21.792], [0.372, 9.626, 21.978], [7.156, 4.546, 15.273], [2.121, 1.888, 23.754], [7.367, 1.848, 21.794], [5.596, 8.318, 20.15], [7.574, 7.327, 16.218], [5.625, 7.137, 23.747], [7.372, 0.596, 23.378], [3.873, 9.622, 21.991], [2.122, 3.256, 22.278], [2.421, 0.599, 19.56], [5.473, 0.665, 15.068], [0.012, 7.606, 17.865], [0.382, 10.061, 15.179], [5.622, 8.509, 22.275], [9.121, 8.512, 22.264], [3.917, 9.242, 19.492], [0.544, 1.636, 19.567], [7.57, 7.988, 18.093], [3.873, 5.842, 23.375], [2.116, 7.14, 23.745], [9.115, 1.892, 23.756], [7.368, 7.097, 21.785], [7.051, 1.386, 19.742], [9.083, 1.858, 19.979], [9.123, 4.703, 23.797], [3.872, 4.371, 21.984], [9.01, 8.928, 16.126], [9.123, 7.143, 23.735], [8.944, 1.91, 17.413], [3.869, 1.844, 21.794], [2.121, 8.508, 22.27], [8.749, 5.968, 15.362], [1.52, 5.359, 18.996], [6.859, 5.593, 17.205], [2.127, 8.285, 20.098], [7.367, 6.848, 19.735], [9.124, -0.552, 23.795], [5.622, 4.696, 23.798], [9.165, 5.902, 19.556], [3.676, 4.259, 18.782], [9.243, 9.191, 18.234], [2.118, -0.554, 23.798], [7.276, 2.789, 18.282], [7.372, 4.375, 21.982], [0.374, 7.097, 21.781], [5.619, 1.889, 23.749], [9.12, 3.26, 22.279], [-0.095, 0.351, 18.131], [4.188, 7.94, 14.488], [7.207, 1.284, 14.004], [4.031, 9.284, 17.541], [1.408, 4.134, 15.762], [4.383, 2.808, 16.369], [1.409, 0.481, 15.187], [8.636, 3.451, 16.158], [3.327, 2.743, 15.534], [6.146, 6.358, 14.705], [1.953, 2.925, 15.575], [0.052, 2.949, 18.104], [2.636, -0.016, 14.998], [9.596, -0.401, 15.569], [-0.194, 5.013, 16.947], [5.63, 2.937, 20.136], [6.37, 9.516, 12.418], [7.829, 0.254, 18.268], [2.041, 3.224, 20.043], [2.42, 4.383, 19.243], [6.033, 5.498, 19.716], [5.417, 7.524, 14.772]]}, "notes_on_the_results": {"known_limit": "Where our DFT code holds a lanthanide's 4f shell in the core, it uses pslibrary's PAW files with an added f projector. That projector was set by agreement with VASP, so a repeat in VASP isn't wholly independent. "}, "run_times": ["melt and quench of 2 cells with the learned potential PET-MAD, 64 runs (164 atoms): 3,337 to 7,454 s each on 4 vCPUs (AMD EPYC).", "r²SCAN relaxation in our DFT code, 128 runs (164 atoms): 127 to 736 s each on 16 vCPUs (AMD EPYC, Intel Xeon).", "HSE06 single point in our DFT code, 4 runs (164 atoms): 388 to 731 s each on 16 vCPUs (AMD EPYC, Intel Xeon)."]}